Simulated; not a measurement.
{"formula": "SrRh2Zn2B", "space_group": "P4/mmm", "property": "relaxed structure and formation energy", "method": {"name": "r²SCAN", "program": "dft", "known_error": "On alloys and other crystals with few anions or none in our tests, it missed measured formation enthalpies by 0.05 eV per atom and volumes by 1.5% on average. Its competing phases and elements may have used any of our builds. Put on one zero, their energies agreed within 0.13 meV per atom in nine of ten, but about one magnetic run in fifty ended in another state."}, "notes": ["A learned potential took the relaxation's first steps, and DFT finished it. No distortion of lower symmetry was looked for, except any that an order of spins or orbitals brings, so the crystal may be unstable against one.", "The hull is built from a list of measured and predicted phases of these elements, in the same method. Most of those were relaxed by a learned potential and then loosely by DFT, which in a few left the potential's cell as it was.", "In our tests the cohesive energies of 22 transition metals missed by 0.4 eV per atom on average, and a compound carries its elements' errors in proportion.", "The states at the Fermi level are averaged over about 0.1 eV.", "Our list of phases has no other structure of this formula, so none was compared."], "values": {"formation_energy_eV_per_atom": -0.516, "energy_above_hull_meV_per_atom": 1, "cohesive_energy_eV_per_atom": 4.15, "band_gap_eV": 0.0, "states_at_fermi_level_per_eV_per_atom": 0.47, "unenhanced_sommerfeld_coefficient_mJ_per_K2_per_mol_of_atoms": 1.11, "density_g_per_cm3": 7.27, "volume_Å3_per_atom": 16.55, "magnetic_order": "none", "dimensions_of_bonding": 3, "is_polar": false, "nearest_neighbours_Å": {"Rh–B": 2.07, "Rh–Zn": 2.59, "Sr–B": 2.89}, "neighbours": {"Sr": "2 B at 2.89 Å (180° apart), 8 Zn at 3.22 Å and 8 Rh at 3.56 Å", "Rh": "2 B at 2.07 Å (180° apart), 4 Zn at 2.59 Å, 4 Rh at 2.93 Å and 4 Sr at 3.56 Å", "Zn": "4 Rh at 2.59 Å, 1 Zn at 2.66 Å and 4 Sr at 3.22 Å [1 more Zn at 3.13 Å]", "B": "4 Rh at 2.07 Å and 2 Sr at 2.89 Å [BRh₄Sr₂ octahedron]"}, "lowest_mixture_of_other_formulas": [{"formula": "SrRh2B2", "space_group": "Fddd", "share_of_atoms": 0.417, "formation_energy_eV_per_atom": -0.646, "structure_is_from": "the Materials Project"}, {"formula": "SrRh2Zn3", "space_group": "Cmcm", "share_of_atoms": 0.3, "formation_energy_eV_per_atom": -0.454, "structure_is_from": "Alexandria"}, {"formula": "SrRhZn3", "space_group": "P4/nmm", "share_of_atoms": 0.167, "formation_energy_eV_per_atom": -0.376, "structure_is_from": "OQMD"}, {"formula": "Rh2Zn5", "space_group": "Pbam", "share_of_atoms": 0.117, "formation_energy_eV_per_atom": -0.411, "structure_is_by_analogy": true}], "energy_above_that_mixture_meV_per_atom": 1}, "structure": {"cell": {"a": 4.142, "c": 5.789}, "sites": [["Sr", "1a", 0, 0, 0], ["Rh", "2e", 0, 0.5, 0.5], ["Zn", "2h", 0.5, 0.5, 0.2299], ["B", "1b", 0, 0, 0.5]], "relaxed_in": "r²SCAN", "before_relaxation": {"source": "a calculated one from the Alexandria database", "space_group": "P4/mmm", "cell": {"a": 4.178, "c": 5.843}, "sites": [["Sr", "1a", 0, 0, 0], ["Rh", "2e", 0, 0.5, 0.5], ["Zn", "2h", 0.5, 0.5, 0.2289], ["B", "1b", 0, 0, 0.5]]}}, "notes_on_the_results": {"notes": ["The formation energy is relative to fcc Sr (ferromagnetic in r²SCAN, unlike the real metal; the moments lower that metal by about 8 meV per Sr atom), fcc Rh, hcp Zn and α-rhombohedral B.", "No lower state came from starting with parallel spins."]}, "run_times": {"relaxation_and_ground_state": ["The learned potential PET-MAD, first guess at the structure, which DFT may not use (6 atoms): 14 s on 4 vCPUs (Intel Xeon).", "r²SCAN single point, 5 runs (6 atoms): from 6 s (300 k-points, light settings) to 9 s (864 k-points) on 4 vCPUs (AMD EPYC), summing to 38 s.", "r²SCAN relaxation (6 atoms, 392 k-points, 6 steps): 14 s on 4 vCPUs (AMD EPYC).", "r²SCAN single point with band energies (6 atoms, 490 k-points, bands at 207 k-points): 10 s on 4 vCPUs (AMD EPYC).", "Together these used 5.1 vCPU-minutes."]}}